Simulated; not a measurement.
{"formula": "Ti3O5(OH)2", "space_group": "C2/m", "property": "an insulator's optical gap, which is its quasiparticle gap less the exciton's binding", "method": {"name": "G₀W₀ with the Bethe–Salpeter equation, starting from the crystal as relaxed in r²SCAN+rVV10", "program": "dft", "as_run": ["Optical gap by G₀W₀ and the Bethe–Salpeter equation, in the DFT code, from r²SCAN's states on its structure from r²SCAN+rVV10. Spin–orbit coupling, phonons and the ions' screening are left out."], "by_quantity": ["optical gap: G₀W₀ and the Bethe–Salpeter equation, for the lowest exciton, which may be dark or indirect"], "in_general": "The lowest singlet exciton's binding energy is taken off G₀W₀'s gap from r²SCAN. Spin–orbit coupling, phonons and the ions' screening are left out. The result missed 45 measured optical gaps above 3 eV by 0.4 eV on average, against HSE06's 0.8. It averaged 0.3 eV too low above 5 eV. Those tests extrapolated the basis, where this calculation takes the DFT code's correction for it, and their errors needn't hold where compact d or f levels form a band edge. The DFT code calculates the quasiparticle levels and solves the equation. Our own scripts extrapolate both in k-points, apply the DFT code's correction for the incomplete basis, subtract the binding from the gap, and use the Wannier–Mott formula for an exciton that is too wide.", "caveats": ["No parameter was fitted to measurement, but r²SCAN is G₀W₀'s usual start here because it came nearest to measured gaps in tests, which may have included this crystal."]}, "notes": ["Optical gap by G₀W₀ and the Bethe–Salpeter equation, in the DFT code, from r²SCAN's states on its structure from r²SCAN+rVV10. Spin–orbit coupling, phonons and the ions' screening are left out."], "caution": "Some of these results are doubtful; see the notes after them.", "values": {"optical_gap_by_G₀W₀_and_the_Bethe–Salpeter_equation_in_eV": 3.91, "energy_of_the_lowest_direct_exciton_by_G₀W₀_and_the_Bethe–Salpeter_equation_in_eV": 3.94, "excess_of_the_least_direct_gap_over_the_band_gap_by_G₀W₀_before_the_exciton_in_eV": 0.04, "binding_energy_of_the_exciton_that_the_optical_gap_counts_in_eV": 1.12, "band_gap_by_G₀W₀_before_the_exciton_in_eV": 5.03, "is_found_to_have_a_dark_or_weak_lowest_exciton_with_no_bright_line_within_0.4_eV_(counted_as_no_if_its_brightness_isn't_calculated)": false}, "structure": {"cell": {"a": 15.793, "b": 3.724, "c": 9.412, "beta": 98.29}, "sites": [["Ti", "4i", 0.1229, 0, 0.349], ["Ti", "4i", 0.1736, 0, 0.0172], ["Ti", "4i", 0.2286, 0, 0.7162], ["O", "4i", 0.0131, 0, 0.3581], ["O", "4i", 0.0779, 0, 0.1165], ["O", "4i", 0.133, 0, 0.8322], ["O", "4i", 0.1695, 0, 0.545], ["O", "4i", 0.2393, 0, 0.244], ["O", "4i", 0.2936, 0, 0.9545], ["O", "4i", 0.3467, 0, 0.6699], ["H", "4i", 0.0163, 0, 0.104], ["H", "4i", 0.044, 0, 0.6983]], "relaxed_in": "r²SCAN+rVV10", "starting_structure": "a calculated one from the Materials Project"}, "notes_on_the_results": {"notes": ["Band gap by G₀W₀: 5.03 eV, indirect, from a point near k = (0.1, 0.17, 0.4) to the zone-boundary point k = (1, 0, −0.5). The least direct gap is 5.06 eV, at the zone-boundary point k = (0, 0, 0.5). Other k-points, in another valley or along a flat band, lie so near an edge in energy that whether the gap is direct is too close to tell. Taken at face value, the valence band is 0.03 eV lower at the zone-boundary point k = (0, 0, 0.5) than at a point near k = (0.1, 0.17, 0.4), and the conduction band is about as high at the zone-boundary point k = (1, 0, 0) as at the zone-boundary point k = (1, 0, −0.5). In r²SCAN+rVV10 the conduction-band bottom is at the zone-boundary point k = (1, 0, 0), where G₀W₀'s band is too near its own bottom to tell which is lower. Here k is in the reciprocal axes of the conventional cell.", "On r²SCAN's bands, all moved by one shift, the equation binds the lowest singlet exciton by 1.14 eV below the least direct gap, with an electronic permittivity of 3.95 in the random-phase approximation, after numerical corrections to the 1.02 and 1.02 eV that meshes of 36 and 81 k-points give. On G₀W₀'s own levels, by a run on a coarse mesh, that becomes 1.12 eV.", "The lowest singlet is dark or weak. It sets the optical gap all the same, since it can still absorb a little, by itself or with a phonon. The first bright line lies about 123 meV above it.", "Optical gap: 3.91 eV, with a numerical error of about 0.26 eV. That error's share from the basis isn't measured for this crystal, but is taken as 40% of G₀W₀'s correction for it, and at least 0.25 eV. The binding energy is taken off the band gap, which lies a little under the least direct one.", "The compact d levels of Ti converge very slowly with the basis in GW, so where they form a band edge, the gap rests on the DFT code's correction for that basis, and may be off by a few tenths of an eV. But its accuracy isn't established for Ti, where the error may be larger."], "on_the_method": {"caveats": ["The compact d levels of Ti converge very slowly with the basis in GW, so where they form a band edge, the gap rests on the DFT code's correction for that basis, and may be off by a few tenths of an eV. But its accuracy isn't established for Ti, where the error may be larger."], "uncertainty_of_the_calculation": {"optical gap": "0.26 eV"}}}, "run_times": {"this_calculation": ["G₀W₀@r²SCAN quasiparticle energies with their ground state (24 atoms, 10 k-points, 702 bands, 100 eV screening cutoff): 47 s on 4 vCPUs (AMD EPYC).", "G₀W₀@r²SCAN quasiparticle energies with their ground state (24 atoms, 24 k-points, 702 bands, 100 eV screening cutoff): 34 s on 16 vCPUs (AMD EPYC).", "G₀W₀@r²SCAN quasiparticle energies without the basis correction, with their ground state (24 atoms, 24 k-points, 702 bands, 100 eV screening cutoff): 3.5 min on 16 vCPUs (Intel Xeon).", "G₀W₀@r²SCAN quasiparticle energies with the basis correction, with their ground state (24 atoms, 24 k-points, 491 bands, 100 eV screening cutoff): 33 s on 16 vCPUs (Intel Xeon).", "r²SCAN+rVV10 single point with band energies (24 atoms, 36 k-points, bands at 10 k-points): 5 s on 16 vCPUs (AMD EPYC).", "r²SCAN single point (24 atoms, 36 k-points): 11 s on 4 vCPUs (AMD EPYC).", "r²SCAN single point (24 atoms, 144 k-points): 12 s on 16 vCPUs (AMD EPYC).", "r²SCAN single point with band energies, 5 runs (24 atoms): from 5 s (144 k-points, bands at 1 k-point) to 11 s (36 k-points, bands at 89 k-points) on 16 vCPUs, summing to 43 s.", "r²SCAN single point with band energies (24 atoms, 36 k-points, bands at 15 k-points): 11 s on 4 vCPUs (AMD EPYC).", "r²SCAN DFPT permittivity and Born charges with their ground state (24 atoms, 60 k-points): 2.5 min on 16 vCPUs (AMD EPYC).", "BSE@r²SCAN singlet and triplet excitons with their ground state and RPA screening, 5 runs (24 atoms): from 52 s (25 k-points, 16 valence and 12 conduction bands, 220 empty bands in the screening, 50 eV screening cutoff) to 7.7 min (25 k-points, 35 valence and 36 conduction bands, 718 empty bands in the screening, 110 eV screening cutoff) on 16 vCPUs (Intel Xeon), summing to 19 min.", "BSE@G₀W₀@r²SCAN singlet exciton with its quasiparticle energies and ground state (24 atoms, 36 k-points, 16 valence and 12 conduction bands, 622 empty bands in the screening, 100 eV screening cutoff): 19 min on 16 vCPUs (Intel Xeon).", "Together these used 13 vCPU-hours."]}}